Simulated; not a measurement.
{"material": "amorphous SiO₂/largely crystalline HfO₂ with an oxide layer of 50% Gd and 50% Ti", "family": "dipole layers between amorphous silica and largely crystalline hafnia", "design": {"dopant": "Gd", "codopant": "Ti", "share": 50}, "added_cations_1e14_per_cm2": {"Gd": 3.63, "Ti": 3.63}, "method": "Learned potentials made this structure. NEP89 quenched the two films, and PET-MAD relaxed them, and then, with every mass set to 25 u, melted the middle of the stack at 5000 K, held it at 3200 K for 4.5 ps, cooled it to 1400 K in 9 ps and then to 100 K, and relaxed it. r²SCAN in VASP at 420 eV (PAW, Γ point, dipole correction) then relaxed it for up to 12 steps, towards 0.12 eV/Å. Atoms tagged 0 stayed where the potentials put them, and those tagged 2 moved as one body. A threshold shift is the vacuum step of a blank, which is the same stack with a layer of HfO₂, less this stack's. The learned potential is poor for open 4f shells, so it melted Y in place of Gd, and only the DFT relaxation tells the two apart. There Gd is trivalent, with its 4f electrons held in the core, so their levels are left out of the gap. Our DFT code has no PAW file of Eu, Gd or Yb with 4f in the core, so VASP calculated these cells. The undoped ones are our DFT code's.", "check_against_measurements": "This method missed its check: for six elements, differences between mean shifts were 0.32 V off, where 0.25 was allowed and predicting no change gives 0.44. That supports a large change's direction, and not its size. The other quantities are unchecked. Measured with Gd alone, in other stacks: about −0.35 V from a cap of unknown dose, though +0.11 V without the gate's silicon overlayer (Caraveo-Frescas et al., Applied Physics Letters, 2012). Measured with Ti alone, in other stacks: about +0.25 V for 1 nm of its oxide (Maeng et al., Applied Physics Letters 96, 082905, 2010).", "limits": "There is no silicon channel, gate metal or fixed charge, and the layer was put at the interface by hand. The potentials have no explicit long-range electrostatics. PET-MAD's energies favour large dipoles more than r²SCAN's do, so it probably exaggerates differences between layers. The slab's free faces can set its gap. The melt's height is fixed by an assumed volume for each oxide, which the added thickness mostly repeats.", "note": "This is one small glass. Its step scatters from glass to glass by 0.6 to 1.2 V, depending on the layer, so only the mean of many is a prediction. A state's shares are of its weight inside VASP's PAW spheres, and another division would give other shares.", "zero_of_the_shifts": "The blank only adds HfO₂ to HfO₂, which should shift nothing, yet its vacuum step lies 0.26 ± 0.05 V from that of the stack with no layer, for an unknown cause. So the zero of these shifts is unsure by about that much, and those from the blank were mostly more negative than the measured ones.", "threshold_shift_of_all_cells_V": {"mean": -0.309, "standard_error": 0.072, "cells": 126, "mean_from_the_stack_with_no_layer": -0.04}, "r2SCAN": {"vacuum_step_hafnia_less_silica_eV": -1.619, "slab_gap_eV": 3.065, "highest_filled_state_shares": {"Si": 0.0, "O": 0.88, "Hf": 0.07, "Gd": 0.05, "Ti": 0.01}, "lowest_empty_state_shares": {"Si": 0.01, "O": 0.08, "Hf": 0.02, "Gd": 0.0, "Ti": 0.89}, "threshold_shift_V": -0.403, "largest_force_left_eV_per_angstrom": 0.236, "dopants": {"Gd": {"effective_coordination_number": 5.18, "oxygen_bond_angstrom": 2.287, "share_of_its_oxygens_on_Si": 0.29, "share_of_its_oxygens_on_Hf": 0.67}, "Ti": {"effective_coordination_number": 4.28, "oxygen_bond_angstrom": 1.877, "share_of_its_oxygens_on_Si": 0.47, "share_of_its_oxygens_on_Hf": 0.47}}, "Si_O_Si_bridges": 42, "oxygens_on_one_Si": 12, "O_O_bonds": 0}, "structure_from_the_learned_potentials": {"cell_angstrom": [10.5, 10.5, 29.0], "elements": "Si O Si O Si O Si Si O O O Si O Si O O O Si O O O O Si O Si O O O O Si O O O O O O Si Si Si Si Si O O O O O Si O O O O O O O O O Si O O O Si Si O O O Si O Si O O Si Si O O Hf Hf O O Hf O Hf O O O O Hf Hf O Hf O Hf O O Hf O O O O O Hf O Hf O O O O Hf O O O O Hf O O Hf O O Hf Hf O O Hf O Hf Hf O Hf O O O Hf O O O Hf O O O O O O Hf Hf O Gd O Ti O O O Gd O O O O Gd Gd O Ti O Ti O O O O Ti", "tags": "0101000011111101111111011001100100101110100001111000001000010100110100101212211221211221122211122111212111112212111122111222121212212212221212221111111111111111111111", "positions_angstrom": [[3.743, 9.258, 7.28], [6.117, 2.191, 10.724], [0.996, 9.025, 6.438], [1.396, 0.302, 12.181], [5.669, 6.847, 7.446], [3.729, 0.395, 7.494], [1.188, 6.043, 6.119], [9.689, 3.949, 5.888], [8.173, 8.124, 10.497], [8.085, 3.252, 15.568], [7.514, 0.059, 10.987], [10.093, 1.587, 9.699], [1.119, 8.56, 10.678], [1.037, 3.903, 10.927], [6.398, 7.084, 8.871], [6.264, 5.245, 13.255], [0.885, 2.456, 10.178], [7.715, 5.421, 12.538], [10.453, 4.738, 10.068], [10.127, 0.097, 10.276], [7.484, 5.669, 10.963], [3.469, 2.045, 10.985], [3.985, 4.706, 6.24], [8.621, 6.618, 13.167], [2.844, 0.544, 11.247], [5.349, 4.508, 5.315], [6.988, 3.467, 7.148], [8.768, 2.288, 10.33], [3.936, 10.075, 11.84], [10.188, 5.199, 8.553], [9.614, 4.097, 7.515], [9.538, 9.347, 12.394], [8.946, 6.193, 8.838], [3.477, 3.138, 6.479], [2.313, 4.879, 10.757], [4.702, 2.614, 8.561], [3.738, 5.287, 11.433], [9.604, 6.808, 14.459], [4.713, 2.768, 10.196], [4.295, 1.884, 7.176], [7.394, 1.418, 10.158], [2.595, 9.152, 6.131], [4.532, 5.652, 7.491], [8.241, 4.316, 5.182], [0.747, 9.041, 8.049], [4.761, 4.325, 10.635], [8.215, 2.825, 13.942], [6.912, 8.834, 12.827], [0.9, 3.701, 12.562], [8.18, 1.117, 6.144], [0.695, 7.567, 5.772], [9.844, 1.242, 8.153], [0.072, 10.287, 5.95], [0.232, 5.026, 5.302], [2.259, 0.142, 9.767], [2.716, 5.594, 5.715], [6.854, 4.629, 5.997], [5.634, 1.477, 6.364], [7.288, 1.22, 8.555], [3.49, 4.777, 13.042], [9.772, 1.103, 6.502], [7.987, 9.189, 11.712], [5.046, 8.304, 6.943], [3.22, 8.6, 8.673], [8.479, 4.019, 12.898], [7.744, 6.756, 9.765], [6.85, 6.189, 6.507], [1.809, 9.148, 9.297], [0.929, 5.877, 7.73], [10.278, 2.436, 5.704], [0.308, 9.776, 11.465], [7.044, 1.832, 7.059], [4.72, 1.232, 15.8], [2.982, 2.98, 21.805], [5.309, 7.719, 18.764], [1.733, 6.471, 23.391], [5.836, 4.726, 23.815], [5.857, 2.48, 17.908], [2.676, 10.243, 19.688], [0.586, 4.722, 23.818], [1.733, 2.974, 23.391], [4.273, 1.302, 20.191], [8.231, 2.973, 21.805], [6.768, 0.241, 19.162], [9.472, 4.706, 20.225], [9.645, 8.222, 22.287], [6.983, 2.974, 23.392], [0.636, 6.379, 13.919], [3.062, 2.938, 19.652], [0.589, 8.222, 23.812], [4.395, 8.226, 22.287], [5.51, 9.975, 22.002], [3.351, 3.515, 17.642], [1.728, 4.581, 17.135], [1.54, 1.53, 19.64], [0.588, 1.224, 23.814], [8.23, 6.477, 21.805], [9.31, 1.188, 20.144], [1.34, 8.95, 19.183], [3.324, 7.468, 16.11], [3.029, 4.727, 23.763], [8.467, 6.448, 19.651], [0.259, 6.47, 22.002], [4.702, 4.272, 19.887], [3.525, 8.904, 14.689], [7.061, 5.384, 18.302], [8.536, 9.842, 19.531], [9.525, 8.143, 20.157], [0.261, 2.974, 22.001], [2.98, 9.973, 21.804], [9.555, 6.415, 18.016], [9.646, 4.722, 22.288], [5.48, 4.114, 15.804], [2.502, 1.724, 14.053], [5.448, 0.387, 17.586], [4.386, 6.308, 17.661], [8.28, 1.227, 23.763], [1.732, 9.972, 23.388], [10.28, 2.985, 19.404], [8.409, 3.051, 18.549], [4.973, 6.895, 14.858], [9.646, 1.224, 22.287], [5.838, 1.224, 23.817], [6.982, 6.475, 23.39], [5.209, 4.442, 17.872], [3.03, 8.224, 23.762], [0.379, 8.099, 17.724], [3.03, 1.226, 23.756], [7.159, 8.036, 19.362], [8.277, 4.725, 23.76], [4.395, 4.725, 22.288], [1.514, 4.167, 19.285], [8.281, 8.225, 23.763], [8.23, 9.976, 21.806], [8.672, 4.565, 17.048], [5.509, 2.974, 22.003], [2.98, 6.474, 21.805], [5.838, 8.227, 23.814], [4.158, 8.585, 20.042], [0.257, 9.973, 22.001], [3.431, 0.289, 17.895], [4.398, 1.224, 22.286], [6.984, 9.974, 23.392], [5.509, 6.476, 22.0], [2.711, 0.18, 15.652], [2.893, 5.508, 15.376], [6.22, 2.206, 15.583], [5.071, 8.855, 17.22], [10.448, 3.675, 17.437], [1.083, 3.759, 15.16], [4.784, 8.446, 12.888], [9.175, 5.667, 15.512], [7.135, 0.675, 16.279], [1.771, 8.804, 16.482], [4.139, 6.803, 11.601], [6.92, 2.33, 19.89], [9.108, 10.348, 15.492], [9.332, 1.668, 13.834], [4.871, 5.216, 14.397], [0.568, 0.866, 15.52], [0.846, 2.087, 14.146], [6.7, 2.188, 13.84], [1.698, 6.514, 17.384], [9.386, 9.627, 17.721], [9.616, 8.24, 15.212], [1.704, 4.943, 13.901]]}, "structure_after_r2SCAN": {"cell_angstrom": [10.5, 10.5, 29.0], "elements": "Si O Si O Si O Si Si O O O Si O Si O O O Si O O O O Si O Si O O O O Si O O O O O O Si Si Si Si Si O O O O O Si O O O O O O O O O Si O O O Si Si O O O Si O Si O O Si Si O O Hf Hf O O Hf O Hf O O O O Hf Hf O Hf O Hf O O Hf O O O O O Hf O Hf O O O O Hf O O O O Hf O O Hf O O Hf Hf O O Hf O Hf Hf O Hf O O O Hf O O O Hf O O O O O O Hf Hf O Gd O Ti O O O Gd O O O O Gd Gd O Ti O Ti O O O O Ti", "tags": "0101000011111101111111011001100100101110100001111000001000010100110100101212211221211221122211122111212111112212111122111222121212212212221212221111111111111111111111", "positions_angstrom": [[3.743, 9.258, 7.28], [6.144, 2.129, 10.727], [0.996, 9.025, 6.438], [1.439, 0.317, 12.166], [5.669, 6.847, 7.446], [3.729, 0.395, 7.494], [1.188, 6.043, 6.119], [9.689, 3.949, 5.888], [8.121, 8.055, 10.594], [8.105, 2.921, 15.319], [7.574, 0.011, 10.968], [10.123, 1.577, 9.674], [1.15, 8.544, 10.678], [1.128, 3.854, 10.768], [6.398, 7.084, 8.871], [6.325, 5.079, 13.112], [0.958, 2.443, 9.972], [7.768, 5.251, 12.404], [10.474, 4.729, 10.06], [10.176, 0.094, 10.284], [7.481, 5.564, 10.856], [3.518, 2.035, 10.98], [3.985, 4.706, 6.24], [8.676, 6.458, 13.033], [2.925, 0.53, 11.247], [5.349, 4.508, 5.315], [6.988, 3.467, 7.148], [8.803, 2.255, 10.334], [3.989, 10.04, 11.857], [10.188, 5.199, 8.553], [9.614, 4.097, 7.515], [9.623, 9.315, 12.413], [8.946, 6.193, 8.838], [3.477, 3.138, 6.479], [2.394, 4.83, 10.547], [4.702, 2.614, 8.561], [3.796, 5.274, 11.26], [9.707, 6.461, 14.303], [4.767, 2.743, 10.181], [4.295, 1.884, 7.176], [7.431, 1.386, 10.154], [2.595, 9.152, 6.131], [4.532, 5.652, 7.491], [8.241, 4.316, 5.182], [0.747, 9.041, 8.049], [4.859, 4.31, 10.539], [8.252, 2.593, 13.68], [7.116, 8.943, 13.024], [1.022, 3.524, 12.368], [8.18, 1.117, 6.144], [0.695, 7.567, 5.772], [9.844, 1.242, 8.153], [0.072, 10.287, 5.95], [0.232, 5.026, 5.302], [2.303, 0.119, 9.788], [2.716, 5.594, 5.715], [6.854, 4.629, 5.997], [5.634, 1.477, 6.364], [7.288, 1.22, 8.555], [3.547, 4.701, 12.827], [9.772, 1.103, 6.502], [8.056, 9.183, 11.753], [5.046, 8.304, 6.943], [3.22, 8.6, 8.673], [8.531, 3.851, 12.716], [7.735, 6.727, 9.752], [6.85, 6.189, 6.507], [1.818, 9.144, 9.291], [0.929, 5.877, 7.73], [10.278, 2.436, 5.704], [0.364, 9.766, 11.454], [7.044, 1.832, 7.059], [4.774, 0.843, 15.476], [2.984, 2.59, 21.461], [5.332, 7.353, 18.473], [1.735, 6.082, 23.048], [5.838, 4.337, 23.472], [5.859, 2.11, 17.568], [2.665, 9.843, 19.358], [0.588, 4.333, 23.474], [1.736, 2.584, 23.048], [4.299, 0.92, 19.874], [8.233, 2.584, 21.462], [6.785, -0.147, 18.802], [9.492, 4.335, 19.892], [9.647, 7.832, 21.944], [6.985, 2.585, 23.048], [0.731, 6.139, 13.713], [3.084, 2.523, 19.322], [0.591, 7.833, 23.468], [4.398, 7.836, 21.943], [5.512, 9.586, 21.658], [3.368, 3.156, 17.345], [1.745, 4.251, 16.907], [1.56, 1.139, 19.322], [0.59, 0.835, 23.471], [8.232, 6.088, 21.461], [9.327, 0.79, 19.82], [1.3, 8.624, 18.832], [3.33, 7.165, 15.914], [3.031, 4.338, 23.42], [8.481, 6.083, 19.336], [0.261, 6.081, 21.658], [4.72, 3.856, 19.588], [3.482, 8.55, 14.428], [7.068, 4.979, 18.045], [8.548, 9.459, 19.191], [9.524, 7.768, 19.835], [0.263, 2.585, 21.658], [2.982, 9.584, 21.46], [9.543, 6.052, 17.697], [9.648, 4.333, 21.945], [5.511, 3.794, 15.556], [2.625, 1.616, 13.916], [5.475, 0.025, 17.25], [4.364, 5.934, 17.464], [8.282, 0.838, 23.419], [1.734, 9.583, 23.045], [10.303, 2.594, 19.111], [8.453, 2.655, 18.242], [5.045, 6.656, 14.747], [9.648, 0.835, 21.944], [5.84, 0.835, 23.473], [6.984, 6.086, 23.047], [5.213, 4.081, 17.594], [3.032, 7.835, 23.418], [0.324, 7.769, 17.339], [3.032, 0.837, 23.413], [7.186, 7.664, 19.023], [8.279, 4.336, 23.416], [4.398, 4.336, 21.944], [1.545, 3.778, 19.01], [8.283, 7.835, 23.42], [8.232, 9.586, 21.462], [8.714, 4.19, 16.807], [5.512, 2.585, 21.659], [2.983, 6.085, 21.461], [5.841, 7.838, 23.471], [4.164, 8.21, 19.72], [0.259, 9.584, 21.658], [3.466, -0.048, 17.607], [4.4, 0.835, 21.942], [6.986, 9.585, 23.049], [5.511, 6.087, 21.657], [2.72, -0.126, 15.382], [2.993, 5.174, 15.199], [6.24, 1.889, 15.293], [5.047, 8.484, 16.938], [10.488, 3.323, 17.179], [1.094, 3.5, 14.954], [4.919, 8.335, 12.804], [9.262, 5.245, 15.24], [7.154, 0.32, 15.948], [1.82, 8.494, 16.253], [4.175, 6.796, 11.416], [6.906, 1.946, 19.576], [9.043, 9.969, 15.018], [9.378, 1.466, 13.505], [4.911, 4.985, 14.23], [0.566, 0.504, 15.119], [0.92, 1.825, 13.869], [6.738, 1.955, 13.544], [1.662, 6.189, 17.062], [9.356, 9.293, 17.394], [9.776, 7.832, 15.166], [1.79, 4.688, 13.74]]}, "run_times": ["melt and quench of 2 cells with the learned potential PET-MAD, 64 runs (166 atoms): 3,699 to 5,642 s each on 4 vCPUs (AMD EPYC).", "r²SCAN relaxation in VASP, 128 runs (166 atoms): 1,316 to 18,866 s each on 16 vCPUs (AMD EPYC, Intel Xeon).", "HSE06 single point in VASP, 4 runs (166 atoms): 1,279 to 2,992 s each on 16 vCPUs (AMD EPYC, Intel Xeon)."]}